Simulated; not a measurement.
{"title": "SiH₂Cl₂(g) → SiH₂Cl* + Cl*, at whichever two nearby dimer atoms give the lowest path (bare Ge and bare Ge) on Ge(001)-2×1", "sort": "dissociative adsorption", "process": "epitaxy on Ge from the vapour, or its doping, pretreatment or contamination", "equation": "SiH₂Cl₂(g) → SiH₂Cl* + Cl*", "surface": "Ge(001)-2×1: rows of dimers, eight to a cell. It is clean. The site is whichever two nearby dimer atoms give the lowest path (Ge and Ge), which are bare. In the equation, * marks a group on the surface.", "molecules": ["dichlorosilane"], "series": [{"series": "dissociative adsorption, as the crystal changes (reaction: SiH₂Cl₂(g) → SiH₂Cl* + Cl*; face: (001)-2×1; cover of the other sites: none; site: whichever two nearby dimer atoms give the lowest path)", "what_changes": "the crystal", "here": "Ge, at whichever two nearby dimer atoms give the lowest path (bare Ge and bare Ge)"}, {"series": "dissociative adsorption, as the reaction changes (crystal: Ge; face: (001)-2×1; cover of the other sites: none; at whichever two nearby dimer atoms give the lowest path (bare Ge and bare Ge))", "what_changes": "the reaction", "here": "SiH₂Cl₂(g) → SiH₂Cl* + Cl*"}, {"series": "dissociative adsorption, as the strain changes (reaction: SiH₂Cl₂(g) → SiH₂Cl* + Cl*; crystal: Ge; face: (001)-2×1; cover of the other sites: none; at whichever two nearby dimer atoms give the lowest path (bare Ge and bare Ge))", "what_changes": "the strain", "here": "none"}, {"series": "dissociative adsorption, as the top layers change (reaction: SiH₂Cl₂(g) → SiH₂Cl* + Cl*; crystal: Ge; face: (001)-2×1; cover of the other sites: none; site: whichever two nearby dimer atoms give the lowest path)", "what_changes": "the top layers", "here": "the crystal's own, at whichever two nearby dimer atoms give the lowest path (bare Ge and bare Ge)"}], "method": {"slab": "The slab has 7 atomic layers, and was built at the bulk's r²SCAN+rVV10 lattice constants. Its lowest two layers are held, as is the underside's ending of H. The top's reconstruction and cover were chosen, and weren't tested against others. For this record DFT relaxed all but the 64 held atoms of the slab's 144 (Ge₁₁₂H₃₂), in a periodic cell of 16.00 by 16.00 Å at 90° (2.56 nm²) that is 27.5 Å high.", "dft": "Plane-wave PAW DFT in our DFT code, with a cutoff of 510 eV (around which the plane waves fade out), the single k-point (0.25, 0.25), Gaussian smearing of 0.02 eV and a dipole correction. Each gas is one molecule in a box, at the same cutoff. Structures were converged on r²SCAN+rVV10's own forces, to 0.03 eV/Å unless a doubt says otherwise, by our optimiser, in which a learned potential only chooses the next point. Each energy is then a single point with a search for lower electronic states, magnetic ones included. The values in HSE06-D3(BJ), rev-vdW-DF2 and RPBE are such single points on r²SCAN+rVV10's structures, and not those methods' own minima or saddles. RPBE has no dispersion term, so can put a state that dispersion binds, as it does a large adsorbed molecule, far too high.", "search": "Paths were searched with the potential PET-MAD (PET-MAD-S 1.6, learned from r²SCAN without spin), with D3(BJ) added. From 10 choices of reacting atoms it relaxed 112 poses with the bonds half made, tried to climb from 16 of them to saddles, and drove the bonds from 10 other starts, and found 8 paths, repeats included. The choices were of these sorts: the two halves go to the two atoms of one dimer; the two halves go to neighbouring atoms of two dimers in one row; the two halves go to facing atoms of two dimer rows; the two halves go to opposite ends of two neighbouring dimers. 3 of the lowest paths were then tried in DFT. The record gives one that runs downhill from the gas if there is one, and otherwise the lowest, preferring those without side reactions. A lower path, or another reaction altogether, may exist. Any barrier between the gas and the path's start wasn't searched for in DFT. For the product, DFT also began from a like step's form, with this step's elements put in and relaxed on a learned potential.", "zero_point_terms": "They are harmonic, from the vibrations of 13 atoms at and around the reacting bonds, with all the others held. Each is for r²SCAN+rVV10's own states, and needn't suit a method whose value is between others.", "warnings": "The optimiser's points go through the program's interface for dynamics, which can warn of a trajectory's energy whenever the search jumps to an unrelated structure. A real change of electronic state at a given structure shows against its single point, and is then listed as a doubt."}, "known_errors": ["This sort of step missed our check against measurements. Against 3 measured activation energies of hydrides' and HCl's sticking on Si(001) and Ge(001), with zero-point terms added and the lowest of our mechanisms for each, r²SCAN+rVV10 was off by 0.33 eV on average (98% of their mean size), and too low in each. On the same structures the error was 0.26 eV (77%) in HSE06-D3(BJ), 0.21 eV (62%) in rev-vdW-DF2, 0.19 eV (57%) in RPBE. An apparent activation energy of sticking is only a rough measure of the saddle's energy from the gas.", "In 94 random steps of this kind, a second search with two to four times the tries found a path more than 0.1 eV lower, or one with no barrier, in 6, where barriers averaged 1.0 eV. Six slower ones hadn't ended, and neither search can find a mechanism that wasn't among its routes.", "On our structures, mostly of non-metals, VASP's single points repeated 133 of r²SCAN+rVV10's barriers to 0.008 eV on average (1% of their mean size), and 159 reaction energies to 0.012 eV (1%). A finer k-mesh moved such values by under 0.01 eV on average (under 1%), and by 0.17 eV at most.", "Energies are electronic ones, extrapolated to no smearing, with no zero-point, thermal or entropy terms and no spin–orbit coupling. They hold for this slab and coverage, and the slab's size wasn't varied for this case."], "reacting_bonds": {"site_and_mechanism": "the two halves go to facing atoms of two dimer rows", "bonds_to_form": ["Si145–Ge10", "Cl146–Ge11"], "bonds_to_break": ["Si145–Cl146"]}, "outcome": "No barrier was found along this path. DFT followed it downhill to the reacted state. It starts 0.26 eV below the reactants apart, with the gas's nearest atom 3.2 Å from one of the surface's. That took a rough scan of the bonds' lengths out of a shallow minimum, which rose by no more than 0.01 eV. The gas can also stay whole, as the adsorbed complex, and the barrier from that is unknown.", "values": [{"quantity": "barrier from the path's start to its end", "definition": "No saddle was found, in r²SCAN+rVV10. The other methods didn't test that.", "eV": {"r²SCAN+rVV10": 0.0}}, {"quantity": "adsorption energy", "definition": "The energy of the adsorbed complex less that of the reactants apart. It's negative where the gas binds, before it reacts. Only places near the reacting sites were searched.", "eV": {"r²SCAN+rVV10": -0.53, "HSE06-D3(BJ)": -0.72, "rev-vdW-DF2": -0.44, "RPBE": 0.39}, "agreement": "The slab's 3 methods with dispersion agree on the sign, and span 0.28 eV, or 53% of r²SCAN+rVV10's value. RPBE, without dispersion, has the opposite sign to r²SCAN+rVV10.", "zero_point_term_to_add_eV": {"r²SCAN+rVV10": 0.01}}, {"quantity": "reaction energy", "definition": "The energy of the path's end less that of the reactants apart. It's negative where the step releases energy. The product is the minimum in which this path ends, and may not be the lowest.", "eV": {"r²SCAN+rVV10": -1.17, "HSE06-D3(BJ)": -1.29, "rev-vdW-DF2": -0.95, "RPBE": -0.35}, "agreement": "The slab's 3 methods with dispersion agree on the sign, and span 0.34 eV, or 29% of r²SCAN+rVV10's value. RPBE, without dispersion, has the same sign as r²SCAN+rVV10.", "zero_point_term_to_add_eV": {"r²SCAN+rVV10": 0.01}}, {"quantity": "reaction energy to the lowest product found", "definition": "The same equation's energy, to the lowest product found, which DFT relaxed from a form that this or a like step had reached. This case's series take this value. Its route or site, before it relaxed: the two halves go to the two atoms of one dimer. In it Ge11 is bonded to Cl146, Ge23, Ge27 and Ge12; Ge12 is bonded to Si145, Ge28, Ge24 and Ge11; Si145 is bonded to H149, H148, Cl147 and Ge12; Cl146 is bonded to Ge11.", "eV": {"r²SCAN+rVV10": -1.53, "HSE06-D3(BJ)": -1.7, "rev-vdW-DF2": -1.24, "RPBE": -0.64}, "agreement": "The slab's 3 methods with dispersion agree on the sign, and span 0.46 eV, or 30% of r²SCAN+rVV10's value. RPBE, without dispersion, has the same sign as r²SCAN+rVV10."}], "states": {"about": "All of these are r²SCAN+rVV10's, unless a key names another method. An atom's number is its place in the cell, and a bonded neighbour is any atom within about 1.3 times the sum of the covalent radii, which at a saddle can be a mere contact. Energies count from the surface before the step, with any arriving gas far away. Stiff vibrations are the harmonic ones above 1300 cm⁻¹, of the atoms around the reacting bonds alone. Bader's charges are left out where their basins were doubtful, and on a slab with covalent bonds between like atoms, where their signs can mislead. Löwdin's are on another scale, and are too positive by the electrons that their orbitals miss, as their mean shows. A slab's gap and edges are those of the whole thin slab at its k-points, surface states and underside included, so they aren't the material's own. Those points omit Γ, so they can overstate even the slab's gap, and serve only to compare states. Where a molecule has no bound empty level, its LUMO is a state of its box. The dipole is the whole cell's, and is positive where its positive end is on top.", "in_order": [{"state": "the surface before the step", "is": "a minimum", "bonded_neighbours_Å": {"Ge10": "Ge22 2.53, Ge9 2.53, Ge26 2.53", "Ge11": "Ge27 2.44, Ge23 2.44, Ge12 2.53"}, "loewdin_charges_e": {"Ge10": -0.09, "Ge11": 0.2, "mean of all atoms": 0.03}, "gap_eV": {"r²SCAN+rVV10": 0.72, "HSE06-D3(BJ)": 1.07}, "band_edges_from_the_vacuum_eV": {"r²SCAN+rVV10": {"highest_filled": -5.14, "lowest_empty": -4.41}, "HSE06-D3(BJ)": {"highest_filled": -5.23, "lowest_empty": -4.15}}, "dipole_e_Å": -0.1}, {"state": "the arriving gas", "is": "a molecule of SiH₂Cl₂", "lengths_Å": {"Si145–Cl146": 2.04}, "stiff_vibrations_per_cm": [2268, 2280], "bonded_neighbours_Å": {"Si145": "H148 1.47, H149 1.47, Cl146 2.04, Cl147 2.04", "Cl146": "Si145 2.04"}, "loewdin_charges_e": {"Si145": 0.97, "Cl146": -0.24, "mean of all atoms": 0.07}, "homo_lumo_gap_eV": {"r²SCAN+rVV10": 7.38, "HSE06-D3(BJ)": 8.03}}, {"state": "the adsorbed complex", "is": "a minimum off the path, the lowest that was found with the gas whole, which may lie at another site", "energy_eV": -0.53, "lengths_Å": {"Si145–Cl146": 2.12, "Cl146–Ge11": 2.74, "Si145–Ge10": 3.14}, "stiff_vibrations_per_cm": [2253, 2303], "bonded_neighbours_Å": {"Ge10": "Ge9 2.51, Ge22 2.52, Ge26 2.52", "Ge11": "Ge23 2.47, Ge27 2.47, Ge12 2.55, Cl146 2.74", "Si145": "H148 1.47, H149 1.47, Cl147 2.04, Cl146 2.12", "Cl146": "Si145 2.12, Ge11 2.74"}, "loewdin_charges_e": {"Ge10": -0.14, "Ge11": 0.2, "Si145": 0.88, "Cl146": -0.16, "mean of all atoms": 0.03}, "gap_eV": {"r²SCAN+rVV10": 0.73, "HSE06-D3(BJ)": 1.08}, "dipole_e_Å": 0.01}, {"state": "the path's start", "is": "no minimum, but the point from which DFT's free relaxation began, as the potential's search placed it", "energy_eV": -0.26, "lengths_Å": {"Si145–Ge10": 4.18, "Cl146–Ge11": 4.31, "Si145–Cl146": 2.04}}, {"state": "the path's end", "is": "a minimum", "energy_eV": -1.17, "lengths_Å": {"Si145–Ge10": 2.38, "Cl146–Ge11": 2.22, "Si145–Cl146": 4.22}, "stiff_vibrations_per_cm": [2218, 2267], "bonded_neighbours_Å": {"Ge10": "Si145 2.38, Ge22 2.46, Ge26 2.46, Ge9 2.51", "Ge11": "Cl146 2.22, Ge27 2.47, Ge23 2.47, Ge12 2.59", "Si145": "H149 1.48, H148 1.48, Cl147 2.07, Ge10 2.38", "Cl146": "Ge11 2.22"}, "loewdin_charges_e": {"Ge10": -0.03, "Ge11": 0.28, "Si145": 0.67, "Cl146": -0.3, "mean of all atoms": 0.03}, "gap_eV": {"r²SCAN+rVV10": 0.57, "HSE06-D3(BJ)": 0.9}, "dipole_e_Å": -0.29}]}, "structures": {"about": "Positions in Å of the reacting groups and the atoms that hold them, with the vacuum along +z. The slab is periodic in its plane, so two bonded atoms may be printed a cell apart. The minima and saddles are r²SCAN+rVV10's.", "the path's start": "Ge9 0.97 8.00 14.91; Ge10 3.36 8.01 15.74; Ge11 8.98 8.00 14.94; Ge12 11.38 8.00 15.75; Ge22 3.91 6.13 14.14; Ge23 8.08 5.87 14.14; Ge26 3.91 9.88 14.13; Ge27 8.08 10.13 14.13; Si145 6.23 7.70 18.77; Cl146 8.21 7.36 19.13; Cl147 5.18 5.95 18.86; H148 5.71 8.62 19.80; H149 6.12 8.25 17.40", "the path's end": "Ge9 0.77 7.99 14.88; Ge10 3.25 7.99 15.28; Ge11 8.84 8.00 15.29; Ge12 11.38 8.00 15.81; Ge22 3.95 6.00 14.02; Ge23 8.14 5.92 14.16; Ge26 3.96 10.01 14.06; Ge27 8.14 10.08 14.15; Si145 3.67 7.69 17.60; Cl146 7.86 8.00 17.28; Cl147 3.19 5.72 17.99; H148 2.76 8.53 18.42; H149 5.08 7.91 17.98"}, "run_times": ["relaxations with the learned potential PET-MAD and D3(BJ) (144 atoms): 27 s on 8 vCPUs (AMD EPYC).", "r²SCAN+rVV10 relaxation in our DFT code, with the learned potential PET-MAD choosing the steps, 14 runs (144 to 151 atoms): 70 to 1,832 s each on 16 vCPUs (AMD EPYC, AMD EPYC 9755, Intel Xeon, Intel Xeon Platinum 8488C).", "r²SCAN+rVV10 single point in our DFT code, with a search for lower electronic states, 14 runs (144 to 149 atoms): 153 to 1,168 s each on 16 vCPUs (AMD EPYC, AMD EPYC 9755, Intel Xeon, Intel Xeon 6975P-C).", "search for the step's paths with the learned potential PET-MAD and D3(BJ) (149 atoms): 3,811 s on 16 vCPUs (AMD EPYC).", "r²SCAN+rVV10 relaxation of a molecule in our DFT code, with the learned potential PET-MAD choosing the steps (5 atoms): 17 s on 8 vCPUs (AMD EPYC).", "r²SCAN+rVV10 single point of a molecule in our DFT code, with a search for lower electronic states (5 atoms): 21 s on 8 vCPUs (AMD EPYC).", "r²SCAN+rVV10 search for saddles and their ends in our DFT code, with the learned potential PET-MAD choosing the steps (149 atoms): 4,013 s on 16 vCPUs (AMD EPYC).", "rev-vdW-DF2 single point in our DFT code, with a search for lower electronic states, 2 runs (144 to 149 atoms): 159 to 367 s each on 16 vCPUs (AMD EPYC, AMD EPYC 9755).", "RPBE single point in our DFT code, with a search for lower electronic states, 2 runs (144 to 149 atoms): 130 to 385 s each on 16 vCPUs (AMD EPYC, AMD EPYC 9755).", "HSE06-D3(BJ) single point in our DFT code, with a search for lower electronic states (149 atoms): 42 s on one H100.", "rev-vdW-DF2 single point of a molecule in our DFT code, with a search for lower electronic states (5 atoms): 11 s on 8 vCPUs (AMD EPYC).", "RPBE single point of a molecule in our DFT code, with a search for lower electronic states (5 atoms): 7 s on 8 vCPUs (AMD EPYC).", "HSE06-D3(BJ) single point of a molecule in our DFT code, with a search for lower electronic states (5 atoms): 16 s on 8 vCPUs (AMD EPYC).", "HSE06-D3(BJ) single point in our DFT code, with a search for lower electronic states (144 atoms): 44 s on one H200.", "rev-vdW-DF2 single points on 2 structures in our DFT code, with a search for lower electronic states (149 atoms): 524 s on 16 vCPUs (AMD EPYC).", "RPBE single points on 2 structures in our DFT code, with a search for lower electronic states (149 atoms): 506 s on 16 vCPUs (Intel Xeon).", "HSE06-D3(BJ) single points on 2 structures in our DFT code, with a search for lower electronic states (149 atoms): 79 s on one H200.", "r²SCAN+rVV10 force constants by finite differences in our DFT code, 3 runs (144 to 149 atoms): 1,836 to 3,302 s each on 16 vCPUs (AMD EPYC).", "r²SCAN+rVV10 force constants by finite differences in our DFT code (5 atoms): 58 s on 8 vCPUs (AMD EPYC).", "search for the lowest product with the learned potential PET-MAD and D3(BJ) (149 atoms): 382 s on 16 vCPUs (AMD EPYC)."]}